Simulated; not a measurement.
{"formula": "Gd2Zr2O7", "space_group": "Fd-3m", "property": "orbital make-up of the electronic states", "method": {"name": "r²SCAN, with Löwdin's projections of the states", "program": "our DFT code", "known_error": "In our tests on 61 crystals, our DFT code and VASP agreed within 0.05 eV on a centre and 1 point on a share nine times in ten, but another choice of orbitals often changes a share by 10 to 60% of itself, and typically moves a centre by 0.1 eV, or by 0.3 for an early metal's d and 0.7 for a metal's p."}, "notes": ["Our DFT code projects the states on free atoms' orbitals, made orthogonal by Löwdin's method, and our own script averages over energy, so counts and shares are approximate.", "A shell's centre is the mean energy of the middle 80% of its filled states, over all its element's atoms, and its marks are the means around their 10% and 90% points. Its count includes its share of the bonds, so a formally empty shell has one too.", "What a shell has below the lowest energy that is counted, as in the 2s bands of N, O and F, is left out, so its count can be short.", "r²SCAN puts Gd's filled 4f states about 3 eV too high, and its empty ones too low.", "Energies are from the valence-band top, and states are counted down to −12 eV. A shell may have gaps between its marks, so its centre is a mean and needn't be a level. Weight in a distant band can pull a mark far out, and the centre too.", "The shares of the highest filled and the lowest empty state are means over any states that are degenerate with them. Those within 0.3 eV can differ, since a flatter band nearby can outweigh that state.", "The rest of the states lies in shells that aren't named, such as most elements' outer s, or in no orbital, as between the atoms. Most metals' empty p shells aren't projected on, so their neighbours' counts and shares take in part of that weight.", "The d shell of Gd is wide enough to take in part of the neighbours' states, so its weight in the filled states can be too high.", "These states are calculated without spin–orbit coupling, which would split Gd 4f.", "The remaining notes are on the crystal's structure and ground state.", "The gap in r²SCAN is typically 20 to 30% too narrow, by our tests.", "r²SCAN can choose the wrong magnetic order, or give one to a crystal that really has none."], "caution": "The crystal's structure or ground state is in some doubt; see the notes after the results.", "values": {"filled_shells": {"Gd 5d": {"electrons_per_atom": 1.1, "centre_eV": -2.59, "lower_mark_eV": -3.7, "upper_mark_eV": -1.1}, "Gd 4f": {"electrons_per_atom": 7.1, "centre_eV": -2.63, "lower_mark_eV": -2.9, "upper_mark_eV": -2.0}, "Zr 4d": {"electrons_per_atom": 1.7, "centre_eV": -3.09, "lower_mark_eV": -3.9, "upper_mark_eV": -1.4}, "O 2p": {"electrons_per_atom": 4.9, "centre_eV": -1.98, "lower_mark_eV": -3.6, "upper_mark_eV": -0.5}}, "shares_within_0.3_eV_of_the_valence_band_top_percent": {"O 2p": 94, "Gd 4f": 3, "Zr 4d": 1, "Gd 5d": 1, "the rest": 2}, "shares_within_0.3_eV_of_the_conduction_band_bottom_percent": {"Zr 4d": 56, "O 2p": 20, "Gd 4f": 2, "Gd 5d": 1, "the rest": 22}, "shares_of_the_highest_filled_state_percent": {"O 2p": 94, "Gd 4f": 4, "the rest": 2}, "shares_of_the_lowest_empty_state_percent": {"Zr 4d": 54, "O 2p": 18, "the rest": 27}}, "structure": {"origin_choice": 2, "cell": {"a": 10.572}, "sites": [["Gd", "16c", 0, 0, 0], ["Zr", "16d", 0.5, 0.5, 0.5], ["O", "8a", 0.125, 0.125, 0.125], ["O", "48f", 0.4121, 0.125, 0.125]], "relaxed_in": "r²SCAN", "starting_structure": "a calculated one from the Materials Project"}, "ground_state": {"method": "r²SCAN", "program": "our DFT code", "energy_above_hull_meV_per_atom": 19, "magnetic_order": "antiferromagnetic"}, "notes_on_the_results": {"notes": ["The remaining notes are on the crystal's structure and ground state.", "Learned potentials relaxed some other structures of this formula and put them higher, and DFT didn't calculate them, so one may still be lower."]}, "run_times": {"this_property": ["Our DFT code, r²SCAN single point with density of states (22 atoms, 4×4×4 k-mesh, 9×9×9 k-mesh for the density of states, spin-polarised): 65 s on 16 vCPUs (AMD EPYC)."]}}